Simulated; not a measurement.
{"material": "amorphous Si₃N₄", "defect": "Cl in place of N", "method": "These results are calculated by density functional theory, in the hybrid HSE06 unless a key names another functional. The film is modelled by 6 periodic cells, with no surface, which were chosen from 32 for a low energy, a wide gap and few dangling bonds. First learned NEP potentials quenched them from the melt at about 20 K/ps and a chosen density, with springs against gas molecules, and the learned PET-MAD-S 1.6 annealed those. r²SCAN then aged each by keeping whichever of over 100 local disturbances lowered it, and r²SCAN+rVV10 relaxed it to zero stress. Plain r²SCAN then relaxed its atoms once more. Each site is a random N atom of a cell. The film only relaxes about the defect, and isn't melted or annealed with it, so an impurity that was there during growth may be bonded otherwise. Our plane-wave PAW DFT code relaxed each charge at fixed volume and spin, first in r²SCAN (500 eV) from distorted starts and from the neighbouring charges' structures, and then in HSE06 (450 eV) from the best of those, at Γ. Spin–orbit coupling and zero-point motion are left out. Charged cells have Kumagai and Oba's correction, and vertical levels that of Gake et al., both in our own code, with the film's dielectric constants from perturbation theory in r²SCAN, at Γ in one to three of its cells.", "known_error": "In our tests, mostly on vacancies, H and main-group guests in oxides and nitrides, a site's thermodynamic level in HSE06 moved by 0.05 eV in VASP at the same structures (root mean square), by 0.2 in a cell four times as large, and by 0.2 with 60% more starts, which moved a mean of six sites by 0.1. Most hardly moved, and a few by 1 eV or more. Those starts moved HSE06's vertical levels by 0.4 eV, and formation energies in both HSE06 and r²SCAN by 0.2, apart from two sites in Si₃N₄. Where we compared them, HSE06's gaps of such cells lay from about 1.5 eV under measured ones (SiO₂ and AlN) to about 1 over (Nb₂O₅), so whether a level near an edge is in a real film's gap isn't settled.", "check_against_measurements": "We found no measured level of an identified defect in an amorphous nitride. In HSE06, eleven vertical levels in amorphous oxides were 0.9 eV from measured absorption, photoemission and detrapping energies (root mean square), which misses our bar of 0.6, though an absorption also has the attraction that these leave out. The error in a change was 1.2 eV, against 2.1 for predicting none. HSE06's thermodynamic levels in two silicate glasses failed against redox potentials in melts: under 80% of pairs were in order, and changes were worse than predicting none. A melt compensates each charge and these cells don't, and the errors follow the defect's charge, by about 1 eV for each unit.", "warnings": ["Some of these results are doubtful; see the notes after them."], "definitions": "A level is the Fermi level at which two relaxed charges are equal in energy, whatever barrier lies between them. A vertical level keeps the atoms of its first charge, and has no attraction between electron and hole. Each method's edges are its own highest filled and lowest empty levels of the same cell with nothing added. They can be tail states, and they and the film's own traps can lie on the miscoordinated atoms that a fast quench leaves. U is the level at which a charge gains an electron less that at which it loses one. It is given only at sites where every carrier is on or beside the defect, so its mean needn't be the difference of the mean levels. A carrier counts as spread if under about half of it lies in a sphere of 15 atoms' volume. So small a cell can't hold a shallow, hydrogen-like state. A state with no unpaired electron is spin-restricted. Each method has its own state of each charge, which is the lowest that it found, except that one with a spread carrier has to be 0.7 eV lower to count, and one with a carrier trapped elsewhere 0.5 eV. Charges that weren't tried can be lower, as the film itself can trap further carriers. A bond is any contact within 0.45 Å of the covalent radii's sum that no third atom bridges at over 80°. Formation energies have the Fermi level at the method's own valence edge, and exchange atoms with Cl₂ molecules and N₂ molecules. They leave out what the glass itself gained, where undoing the defect shows a gain.", "charges_tried": ["+2", "+1", "0", "−1"], "sites": 6, "levels": [{"charges": "+2/+1", "above_valence_edge_in_hse06_ev": {"mean": 2.09, "standard_deviation": 0.47, "sites": 6}, "below_conduction_edge_in_hse06_ev": {"mean": 2.12, "standard_deviation": 0.36, "sites": 6}, "above_valence_edge_by_site_in_hse06_ev": [2.37, 2.46, 2.12, 1.69, 2.56, 1.36], "above_valence_edge_where_all_carriers_are_on_or_beside_the_defect_in_hse06_ev": {"mean": 2.19, "standard_deviation": 0.55, "sites": 4}, "above_valence_edge_in_r2scan_ev": {"mean": 1.35, "standard_deviation": 0.5, "sites": 6}, "notes_on_hse06": ["At 2 of the 6 sites the spin changes on the atoms beside the Cl, and hardly on the Cl itself.", "At 2 of the 6 sites a carrier lies mainly on the film's atoms beyond the defect's first neighbours at charge +1, in a trap that the film has anyway or that the defect made."]}, {"charges": "+1/0", "above_valence_edge_in_hse06_ev": {"mean": 1.02, "standard_deviation": 0.67, "sites": 6}, "below_conduction_edge_in_hse06_ev": {"mean": 3.19, "standard_deviation": 0.56, "sites": 6}, "above_valence_edge_by_site_in_hse06_ev": [2.05, 0.98, 1.24, 1.17, 0.08, 0.58], "above_valence_edge_where_all_carriers_are_on_or_beside_the_defect_in_hse06_ev": {"mean": 0.92, "standard_deviation": 0.84, "sites": 4}, "above_valence_edge_in_r2scan_ev": {"mean": 0.46, "standard_deviation": 0.69, "sites": 6}, "notes_on_hse06": ["At 2 of the 6 sites the spin changes on the atoms beside the Cl, and hardly on the Cl itself.", "At 2 of the 6 sites a carrier lies mainly on the film's atoms beyond the defect's first neighbours at charge +1, in a trap that the film has anyway or that the defect made."]}, {"charges": "0/−1", "above_valence_edge_in_hse06_ev": {"mean": 2.61, "standard_deviation": 0.55, "sites": 6}, "below_conduction_edge_in_hse06_ev": {"mean": 1.6, "standard_deviation": 0.51, "sites": 6}, "above_valence_edge_by_site_in_hse06_ev": [3.16, 2.73, 2.6, 2.88, 1.55, 2.74], "above_valence_edge_where_all_carriers_are_on_or_beside_the_defect_in_hse06_ev": {"mean": 2.6, "sites": 1}, "above_valence_edge_in_r2scan_ev": {"mean": 1.85, "standard_deviation": 0.56, "sites": 6}, "notes_on_hse06": ["At 5 of the 6 sites a carrier lies mainly on the film's atoms beyond the defect's first neighbours at charge −1, in a trap that the film has anyway or that the defect made.", "At 1 of the 6 sites the spin changes on the atoms beside the Cl, and hardly on the Cl itself."]}, {"charges": "+2/0", "above_valence_edge_in_hse06_ev": {"mean": 1.55, "standard_deviation": 0.42, "sites": 6}, "below_conduction_edge_in_hse06_ev": {"mean": 2.66, "standard_deviation": 0.25, "sites": 6}, "above_valence_edge_by_site_in_hse06_ev": [2.21, 1.72, 1.68, 1.43, 1.32, 0.97], "above_valence_edge_in_r2scan_ev": {"mean": 0.9, "standard_deviation": 0.44, "sites": 6}}], "vertical_levels": [{"from_charge": "+1", "to_charge": "+2", "above_valence_edge_in_hse06_ev": {"mean": 0.36, "standard_deviation": 0.34, "sites": 3}, "below_conduction_edge_in_hse06_ev": {"mean": 3.98, "standard_deviation": 0.4, "sites": 3}, "above_valence_edge_by_site_in_hse06_ev": [0.71, 0.04, null, null, 0.33, null], "notes_on_hse06": ["At 3 of the 6 sites there is no value, as a carrier lay away from the defect, the orbital nearest the gap wasn't the defect's, the changed state wasn't found on it, or a calculation failed. The mean leaves such sites out."]}, {"from_charge": "+1", "to_charge": "0", "above_valence_edge_in_hse06_ev": {"mean": 2.86, "standard_deviation": 0.84, "sites": 4}, "below_conduction_edge_in_hse06_ev": {"mean": 1.38, "standard_deviation": 0.68, "sites": 4}, "above_valence_edge_by_site_in_hse06_ev": [3.82, 2.71, null, null, 3.09, 1.81], "notes_on_hse06": ["At 2 of the 6 sites there is no value, as a carrier lay away from the defect, the orbital nearest the gap wasn't the defect's, the changed state wasn't found on it, or a calculation failed. The mean leaves such sites out."]}, {"from_charge": "0", "to_charge": "+1", "above_valence_edge_in_hse06_ev": {"mean": -0.13, "sites": 1}, "below_conduction_edge_in_hse06_ev": {"mean": 4.56, "sites": 1}, "above_valence_edge_by_site_in_hse06_ev": [-0.13, null, null, null, null, null], "notes_on_hse06": ["At 1 of the 6 sites it lies within the valence band.", "At 5 of the 6 sites there is no value, as a carrier lay away from the defect, the orbital nearest the gap wasn't the defect's, the changed state wasn't found on it, or a calculation failed. The mean leaves such sites out."]}, {"from_charge": "−1", "to_charge": "0", "above_valence_edge_in_hse06_ev": {"mean": 0.56, "sites": 1}, "below_conduction_edge_in_hse06_ev": {"mean": 3.63, "sites": 1}, "above_valence_edge_by_site_in_hse06_ev": [null, null, 0.56, null, null, null], "notes_on_hse06": ["At 5 of the 6 sites there is no value, as a carrier lay away from the defect, the orbital nearest the gap wasn't the defect's, the changed state wasn't found on it, or a calculation failed. The mean leaves such sites out."]}], "u_by_charge_in_hse06_ev": {"+1": {"mean": -1.26, "standard_deviation": 0.94, "sites": 4}}, "states_in_hse06": [{"charge": "+2", "sites_where_it_is_the_lowest_of_the_charges_tried_somewhere_in_the_gap": 6, "sites_by_unpaired_electrons": {"0": 6}, "bonds_of_the_added_Cl": {"Si": {"mean_number": 1.8, "mean_length_angstrom": 2.13}}, "formation_energy_in_hse06_ev": {"mean": 0.31, "standard_deviation": 0.8, "sites": 6}, "formation_energy_in_r2scan_ev": {"mean": 1.61, "standard_deviation": 0.77, "sites": 6}}, {"charge": "+1", "sites_by_where_its_carriers_lie": {"on or beside the defect": 4, "some trapped elsewhere in the film": 2}, "sites_where_it_is_the_lowest_of_the_charges_tried_somewhere_in_the_gap": 0, "sites_by_unpaired_electrons": {"1": 6}, "sites_by_element_with_most_spin": {"Si": 5, "N": 1}, "the_guests_spin_and_bonds_are_of": "the 4 of these sites with no carrier elsewhere", "spin_on_the_added_Cl_where_the_state_has_unpaired_electrons": {"mean": 0.17, "standard_deviation": 0.06, "sites": 4}, "bonds_of_the_added_Cl": {"Si": {"mean_number": 2.2, "mean_length_angstrom": 2.26}}, "formation_energy_in_hse06_ev": {"mean": 2.4, "standard_deviation": 0.81, "sites": 6}, "formation_energy_in_r2scan_ev": {"mean": 2.96, "standard_deviation": 0.82, "sites": 6}}, {"charge": "0", "sites_by_where_its_carriers_lie": {"on or beside the defect": 6}, "sites_where_it_is_the_lowest_of_the_charges_tried_somewhere_in_the_gap": 6, "sites_by_unpaired_electrons": {"0": 6}, "bonds_of_the_added_Cl": {"Si": {"mean_number": 2.0, "mean_length_angstrom": 2.25}}, "formation_energy_in_hse06_ev": {"mean": 3.41, "standard_deviation": 1.32, "sites": 6}, "formation_energy_in_r2scan_ev": {"mean": 3.42, "standard_deviation": 1.36, "sites": 6}}, {"charge": "−1", "sites_by_where_its_carriers_lie": {"some trapped elsewhere in the film": 5, "on or beside the defect": 1}, "sites_where_it_is_the_lowest_of_the_charges_tried_somewhere_in_the_gap": 6, "sites_by_unpaired_electrons": {"1": 6}, "sites_by_element_with_most_spin": {"Si": 6}, "the_guests_spin_and_bonds_are_of": "the 1 of these sites with no carrier elsewhere", "spin_on_the_added_Cl_where_the_state_has_unpaired_electrons": {"mean": 0.0, "sites": 1}, "bonds_of_the_added_Cl": {"Si": {"mean_number": 2.0, "mean_length_angstrom": 2.27}}, "formation_energy_in_hse06_ev": {"mean": 6.02, "standard_deviation": 1.72, "sites": 6}, "formation_energy_in_r2scan_ev": {"mean": 5.27, "standard_deviation": 1.75, "sites": 6}}], "film": {"cells": 6, "atoms_in_a_cell": {"N": 64, "Si": 48}, "atoms_of_all_its_cells_by_number_of_bonds_in_r2scan": {"N": {"2": 9, "3": 355, "4": 20}, "Si": {"4": 277, "5": 11}}, "density_in_r2scan_rvv10_g_per_cm3": 3.07, "static_dielectric_constant_in_r2scan": 8.51, "electronic_dielectric_constant_in_r2scan": 4.21, "gap_in_hse06_ev": 4.21, "gap_in_r2scan_ev": 3.29, "cells_found_to_trap_one_hole_stably_with_nothing_added_in_hse06": "6 of 6", "level_of_that_hole_above_valence_edge_in_hse06_ev": {"mean": 0.37, "standard_deviation": 0.08, "sites": 6}, "cells_found_to_trap_one_electron_stably_with_nothing_added_in_hse06": "6 of 6", "level_of_that_electron_above_valence_edge_in_hse06_ev": {"mean": 3.05, "standard_deviation": 0.23, "sites": 6}}, "notes_on_the_results": {"warnings": ["In Si₃N₄, in both HSE06 and r²SCAN, a longer search lowered a few sites of defects in place of N by 2 eV or more, as the network rebonded about them, so these formation energies are the least settled."]}, "run_times": ["a batch of r²SCAN relaxations in our DFT code, 140 runs (112 atoms): 10 to 964 s each on 16 vCPUs (AMD EPYC).", "a batch of HSE06 relaxations in our DFT code, 38 runs (2 to 112 atoms): 10 to 352 s each on 16 vCPUs (AMD EPYC).", "a batch of HSE06 single points in our DFT code, 5 runs (112 atoms): 26 to 108 s each on 16 vCPUs (AMD EPYC)."]}